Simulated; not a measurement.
{"formula": "CsCrUS4", "space_group": "P-1", "property": "band gap", "method": {"name": "HSE06, without phonons or spin–orbit coupling", "program": "dft", "known_error": "We have no test on such magnets, and in our tests on four magnetic dioxides of actinides HSE06 missed the measured gap by 0.3 eV on average."}, "notes": ["The least direct gap is taken within one spin.", "HSE06's band edges were sought on its k-mesh, at points where the ground state's bands lie at or near their edges, and where its own levels pointed to a narrower gap. So a place that symmetry doesn't fix is usually taken from those bands, and is only rough.", "HSE06 can open a false gap in a magnetic chalcogenide, pnictide or intermetallic compound of V, Cr, Fe, Co or Ni that is really a metal, or make a real gap far too wide: in one of our tests three times the measured one.", "Spin–orbit coupling, which is left out, splits a partly filled f shell, and may change this gap markedly.", "Coordinates of k are in the reciprocal axes of the conventional cell.", "The remaining notes are on the crystal's structure and ground state.", "A partly filled 5f shell has several states in r²SCAN, and a calculation can end in one that is up to 0.1 eV per atom above the lowest, with another gap and another ranking of the magnetic orders. An order of the 5f electrons can distort a crystal far more here than it really does: in our tests it strained a cubic one by 3.5%.", "The ground state's moments on uranium are the spins alone, without the orbital moments that spin–orbit coupling brings. The real moments on uranium, and their order, may be quite different, or they may vanish.", "r²SCAN puts the filled 5f levels of uranium too high and the empty ones too low, so the real gap may be much wider than r²SCAN's.", "r²SCAN+rVV10 can choose the wrong magnetic order, or give one to a crystal that really has none."], "caution": "The crystal's structure or ground state is in some doubt; see the notes after the results.", "structure": {"cell": {"a": 6.596, "b": 6.659, "c": 9.334, "alpha": 70.88, "beta": 88.08, "gamma": 79.87}, "sites": [["Cs", "2i", 0.2443, 0.258, 0.4481], ["Cr", "2i", 0.2874, 0.7596, 0.8432], ["U", "2i", 0.2023, 0.2313, 0.9512], ["S", "2i", 0.0027, 0.0171, 0.8014], ["S", "2i", 0.2231, 0.5432, 0.0749], ["S", "2i", 0.2627, 0.5508, 0.7003], ["S", "2i", 0.4997, 0.001, 0.1826]], "relaxed_in": "r²SCAN+rVV10", "starting_structure": "a calculated one from the Alexandria database"}, "values": {"band_gap_eV": 1.6, "gap_type": "indirect", "valence_top_at": "near k = (−0.26, 0.12, 0.03)", "conduction_bottom_at": "zone-boundary point k = (0.5, 0.5, 0.5)", "least_direct_gap_eV": 1.76, "least_direct_gap_at": "near k = (−0.26, 0.12, 0.03)", "band_gap_with_spin_orbit_eV": null}, "ground_state": {"method": "r²SCAN+rVV10", "program": "dft", "energy_above_hull_meV_per_atom": 107, "band_gap_eV": 0.39, "band_gap_with_spin_orbit_eV": 0.31, "magnetic_order": "ferromagnetic", "kind_of_order_is_decided_in_this_method": false}, "notes_on_the_results": {"notes": ["Both edges belong to the majority spin.", "HSE06 with spin–orbit coupling isn't set up here for magnets. The change that the coupling makes in r²SCAN+rVV10 would leave a gap of 1.51 eV, but what it does to this partly filled shell there needn't hold in HSE06.", "The remaining notes are on the crystal's structure and ground state.", "The crystal's relaxation began in space group P2_1/m with 14 atoms in the primitive cell, and didn't keep that symmetry.", "The magnetic order is undecided, since an order that lay near or below parallel spins in rougher runs has no final run on this structure."]}, "run_times": {"this_property": ["HSE06 single point with band energies, 2 runs (14 atoms, 24 k-points, bands at 8 k-points, spin-polarised): 17 to 27 min each on 16 vCPUs (Intel Xeon).", "PBEsol+U single point, 2 runs (14 atoms, 12 k-points, spin-polarised): 23 to 77 s each on 4 vCPUs (Intel Xeon).", "PBEsol+U search for the lowest filling of the orbitals (14 atoms, 12 k-points, spin-polarised, light settings): 78 s on 4 vCPUs (Intel Xeon).", "Together these used 12 vCPU-hours."]}}